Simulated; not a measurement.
{"formula": "Li5FeO4", "space_group": "Pbca", "property": "Bader charges", "method": {"name": "r²SCAN+U (U = 2.5 eV on Fe), with Bader's analysis of the density", "program": "our DFT code", "known_error": "In our tests on over 100 crystals, our DFT code's and VASP's mean charges of an element differed by 0.01 e in the median, and by about 0.3 e at most, in perchlorates, where our DFT code's match a calculation with all the electrons."}, "notes": ["A Bader charge is not an oxidation state: in a salt it's usually smaller, and in an alloy it also counts how the atoms share the space.", "Our own script averages the atoms' charges, and gives any maximum of the density on a bond between two like atoms of a non-metal or metalloid to those atoms.", "The remaining notes are on the crystal's structure and ground state.", "In our tests on oxides, the gap in r²SCAN with a U missed measured ones by 0.5 eV on average, and was about as often too wide as too narrow.", "r²SCAN+U can choose the wrong magnetic order, or give one to a crystal that really has none."], "values": {"mean_charges_e": {"Li": 0.88, "Fe": 1.68, "O": -1.52}, "mean_basin_volumes_Å3": {"Li": 3.0, "Fe": 10.0, "O": 17.6}}, "structure": {"cell": {"a": 9.114, "b": 9.153, "c": 9.146}, "sites": [["Li", "8c", 0.1034, 0.1559, 0.1176], ["Li", "8c", 0.1079, 0.647, 0.872], ["Li", "8c", 0.1239, 0.1205, 0.8537], ["Li", "8c", 0.1424, 0.6075, 0.6104], ["Li", "8c", 0.1621, 0.1187, 0.3899], ["Fe", "8c", 0.1184, 0.6151, 0.146], ["O", "8c", 0.0009, 0.743, 0.0318], ["O", "8c", 0.0178, 0.0034, 0.2484], ["O", "8c", 0.242, 0.7463, 0.2477], ["O", "8c", 0.2466, 0.5335, 0.0047]], "relaxed_in": "r²SCAN+U (U = 2.5 eV on Fe)", "starting_structure": "a measured one from the Crystallography Open Database"}, "ground_state": {"method": "r²SCAN+U", "program": "our DFT code", "energy_above_hull_meV_per_atom": 0, "magnetic_order": "antiferromagnetic"}, "run_times": {"this_property": ["Our DFT code, r²SCAN+U single point with Bader charges (80 atoms, 54 k-points, spin-polarised): 4.4 min on 16 vCPUs (AMD EPYC)."]}}